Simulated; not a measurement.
{"formula": "InP3O9", "space_group": "Cc", "property": "surface energy and band edges", "of": {"face": "(0 0 1)", "terminations": ["half a plane of In, with O at 0.15 Å beneath it as cut", "half a plane of In, with O at 0.84 Å beneath it as cut"]}, "method": {"name": "r²SCAN on a slab", "program": "dft"}, "notes": ["The cut leaves half of one plane on each side, and a face that ends in a whole plane can have very different values.", "The cut breaks 6.7 In–O (2.12 to 2.15 Å) and 2.2 P–O (1.59 Å) bonds per nm², for the two new faces together.", "The slab's two sides differ, so its energy and stress are their means, and any pair of numbers is in the order of the terminations.", "The slab is bare and stoichiometric. A learned potential (PET-OMat) chose its cut.", "The remaining notes are on the crystal's structure and ground state.", "The gap in r²SCAN is typically 20 to 30% too narrow, by our tests."], "caution": "Some of these results are doubtful; see the notes after them.", "values": {"mean_surface_energy_J_per_m2": null, "ionisation_energy_eV": null, "electron_affinity_eV": null}, "structure": {"cell": {"a": 13.616, "b": 6.611, "c": 9.703, "beta": 127.56}, "sites": [["In", "4a", 0, 0.2352, 0], ["P", "4a", 0.1447, 0.1045, 0.8289], ["P", "4a", 0.2438, 0.4291, 0.7293], ["P", "4a", 0.355, 0.0835, 0.671], ["O", "4a", 0.0367, 0.1198, 0.831], ["O", "4a", 0.1359, 0.0478, 0.2086], ["O", "4a", 0.1605, 0.4167, 0.0973], ["O", "4a", 0.1685, 0.3211, 0.785], ["O", "4a", 0.2599, 0.2599, 0.6267], ["O", "4a", 0.27, 0.073, 0.0189], ["O", "4a", 0.3661, 0.4944, 0.8902], ["O", "4a", 0.397, 0.0142, 0.3372], ["O", "4a", 0.4523, 0.1621, 0.6598]], "relaxed_in": "r²SCAN", "starting_structure": "a calculated one from the Materials Project", "slab": {"atoms": 156, "thickness_A": 23.1, "surface_cell": {"a": 7.57, "b": 12.03, "gamma": 98.6}}}, "ground_state": {"method": "r²SCAN", "program": "dft", "energy_above_hull_meV_per_atom": 0, "magnetic_order": "none"}, "notes_on_the_results": {"notes": ["As cut, the slab has an electric field inside, from a polar cut or from charge that passes between its sides, and it wasn't relaxed. Another termination of this face needn't have one. Such a field tilts a slab's levels, and makes its energy depend on its thickness. So its figures are unreliable, and none is given as a value."], "on_the_method": {"known_error": "None applies, since it gives no value."}}, "run_times": {"this_property": ["The learned potential PET-OMat, first guess at the structure, which DFT may not use (26 atoms): 17 s on 4 vCPUs (AMD EPYC).", "The learned potential PET-OMat, screening and relaxations of candidate slabs, 7 runs: from 2.4 min (at most 128 atoms, 1 face) to 16 min (at most 128 atoms, 12 faces) on 16 vCPUs, summing to 44 min.", "r²SCAN single point, 25 runs: from 24 s (26 atoms, 120 k-points) to 8.1 min (130 atoms, 35 k-points, cell with vacuum) on 16 vCPUs, summing to 66 min.", "r²SCAN single point, 6 runs (26 atoms): from 40 s (45 k-points) to 53 s (48 k-points) on 4 vCPUs (AMD EPYC), summing to 4.6 min.", "r²SCAN single point (156 atoms, 40 k-points, cell with vacuum): 9.3 min on 32 vCPUs (AMD EPYC).", "r²SCAN relaxation in a fixed cell, 3 runs (cell with vacuum): from 82 s (78 atoms, 4 k-points, 13 steps) to 6.6 min (130 atoms, 15 k-points, 5 steps) on 16 vCPUs (AMD EPYC), summing to 11 min.", "r²SCAN single point with band energies (130 atoms, 35 k-points, bands at 17 k-points, cell with vacuum): 9.8 min on 16 vCPUs (AMD EPYC).", "r²SCAN single point with band energies, 2 runs (26 atoms, bands at 1 k-point): 19 s (30 k-points) and 21 s (18 k-points) on 4 vCPUs (AMD EPYC).", "HSE06 single point with band energies (26 atoms, 18 k-points, bands at 2 k-points): 32 s on 16 vCPUs (AMD EPYC).", "HSE06 single point (78 atoms, 6 k-points, cell with vacuum): 1.8 h on 16 vCPUs (Intel Xeon).", "Together these used 69 vCPU-hours.", "These runs were for 7 cuts of its faces together."]}}